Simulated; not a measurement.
{"material": "HfO2 with Mg on 6.25% of the cation sites and compensating vacancies on 3.12% of the O sites, stress-free", "series": ["Fluorite oxides with 2 Mg on cation sites and 2 anion vacancies, in a cell of 32 formula units, stress-free: the host changes", "HfO2 with 2 X on cation sites and 2 anion vacancies, in a cell of 32 formula units, stress-free: the element X changes", "HfO2 with n Mg on cation sites and n anion vacancies, in a cell of 32 formula units, stress-free: the number n changes"], "method": "Plane-wave PAW DFT in our DFT code, with static nuclei, in a neutral periodic cell of 32 formula units, Hf30Mg2O62. Structures were searched with the learned potential PET-MAD, which also proposed the steps, and relaxed on r²SCAN+rVV10's forces at the k-point (¼, ¼, ¼). Values in r²SCAN, PBEsol and LDA are each relaxed again in that functional, on its own lattice, and HSE06's are single points on the r²SCAN+rVV10 structures. Energies, gaps and charges are taken on four k-points that include Γ, after a search for lower electronic states, which also tries spin in the main method, and in the others if the gap is narrow. A gap is between the last filled and the first empty level there, a defect's included. The smooth cutoff is centred at 570 eV, or 510 eV in HSE06. The cell's edges are free and its angles held, but for the monoclinic phase's own. The polar phase's long axis is a, its polar and spacer layers alternate along b, and its polar axis is c. Space groups are those of the pure oxides. Each phase was tested for a plateau by relaxing its atoms further, towards 0.001 eV/Å, and then its cell if they moved, and any fall of over 0.5 meV per formula unit was kept. The cations are in one fixed quasi-random arrangement. Coordinations are Hoppe's effective ones, with their weighted bond lengths. PET-MAD tried each compensating vacancy or guest anion on each site in turn, separately in each stress-free phase. With several such vacancies that reaches only a few of their arrangements, so a phase's lowest one may lie several to tens of meV per formula unit under the one that is given. The search for the tetragonal phase leans against forms in which Hf and Zr lose their eighth bond, and of two searches for a sevenfold phase, one that keeps it whole is preferred to one that half collapses. Two cells' levels are lined up by the mean electrostatic potential at their O atoms. There is no vibrational, surface or interface energy.", "known_errors": ["The checks against measurements give mean differences, for r²SCAN+rVV10 unless another method is named. Our marks were set beforehand. A value's is in brackets, and changes between compositions or stresses have to be within 50% of their size, with 80% going the right way.", "The polar phase's lattice constants, against measured ones of HfO2 with Ce, Y or Zr and of ZrO2: 0.6% off on 16 values (mark 1%). This met our marks.", "The HSE06 gap, against a film of Hf0.5Zr0.5O2: 6% too high on 1 value (mark 10%). This met our marks.", "The tetragonal phase's energy over the monoclinic's at 0 K, against the heats of that change in hot HfO2 and ZrO2: 28% too high on 2 values (mark 30%); the change is 98% off. This missed our marks.", "Whether the dopants with which one lab found a high remanent polarisation (Y, La, Sr, Ba, Nd, Sm and Er) favour polar over monoclinic HfO2, at 6.25%, more than those with a low one (Al, Ga, In, Mg, Co and Ni): 42 of 42 pairs go the right way. This met our marks. The order within either group wasn't tested.", "Which way HfO2's phases move with more Y, Sr, Ba, Mg or Ce, against experiment: 5 of 6 go the right way. This met our marks. The wrong one is Mg's.", "Other dopants weren't checked, nor the effects of vacancies or strain.", "VASP's r²SCAN+rVV10 differs by 6% on 23 energies (of 36 meV per formula unit on average).", "In undoped crystals, on 33 energies (of 47 meV per formula unit on average), the differences from the RPA are 6% for r²SCAN+rVV10, 33% for r²SCAN, 13% for PBEsol, 35% for LDA and 50% for HSE06.", "A doped cell's stress-free phases are searched twice, the second time harder. So a lower form may remain.", "Another quasi-random arrangement of the dopants changed 84 energies between phases by 24% on average, and 28 meV per formula unit at most."], "doubts": ["Some of these results are doubtful; see the notes after them."], "energy_over_the_polar_phase_meV_per_formula_unit": {"monoclinic (P2₁/c)": {"r²SCAN+rVV10": -47.1, "r²SCAN": -62.7, "PBEsol": -60.7, "LDA": -50.6, "HSE06": -70.7, "methods_agree_on_the_sign": "yes"}, "antipolar orthorhombic (Pbca)": {"r²SCAN+rVV10": -13.3, "r²SCAN": -9.4, "PBEsol": -9.8, "LDA": -10.9, "HSE06": -4.7, "methods_agree_on_the_sign": "yes"}, "tetragonal (P4₂/nmc)": {"r²SCAN+rVV10": 15.0, "r²SCAN": 17.1, "PBEsol": 11.9, "LDA": 5.3, "HSE06": 13.2, "methods_agree_on_the_sign": "yes"}, "non-polar orthorhombic (Pbcn)": {"r²SCAN+rVV10": 94.4, "r²SCAN": 55.5, "PBEsol": 88.9, "HSE06": 41.6, "methods_agree_on_the_sign": "yes among these, but there is no value in LDA"}}, "lowest_of_these": {"r²SCAN+rVV10": "monoclinic", "r²SCAN": "monoclinic", "PBEsol": "monoclinic", "LDA": "monoclinic", "HSE06": "monoclinic"}, "r²SCAN+rVV10_over_the_polar_phase_in_two_other_quasi_random_arrangements_searched_once_meV_per_formula_unit": [{"monoclinic": -36.4, "antipolar": -10.2, "tetragonal": 13.0, "Pbcn": 73.1}, {"monoclinic": -40.6, "antipolar": -7.1, "tetragonal": 10.6, "Pbcn": 88.4}], "changes": {"from": "HfO2, stress-free", "the monoclinic (P2₁/c) phase's energy over the polar phase's, in meV per formula unit": {"r²SCAN+rVV10": -2.9, "r²SCAN": -1.0, "PBEsol": 0.1, "LDA": -1.0, "HSE06": -1.4, "methods_agree_on_the_sign": "too close to tell"}, "the antipolar orthorhombic (Pbca) phase's energy over the polar phase's, in meV per formula unit": {"r²SCAN+rVV10": 6.5, "r²SCAN": 6.6, "PBEsol": 6.9, "LDA": 7.7, "HSE06": 8.7, "methods_agree_on_the_sign": "yes"}, "the tetragonal (P4₂/nmc) phase's energy over the polar phase's, in meV per formula unit": {"r²SCAN+rVV10": -66.3, "r²SCAN": -65.6, "PBEsol": -63.4, "LDA": -63.0, "HSE06": -64.0, "methods_agree_on_the_sign": "yes"}, "the non-polar orthorhombic (Pbcn) phase's energy over the polar phase's, in meV per formula unit": {"r²SCAN+rVV10": 28.5, "r²SCAN": 35.1, "PBEsol": 26.3, "HSE06": 45.7, "methods_agree_on_the_sign": "yes among these, but there is no value in LDA"}, "the polar phase's gap, in eV": {"r²SCAN+rVV10": -0.68, "r²SCAN": -0.62, "PBEsol": -0.54, "LDA": -0.55, "HSE06": -0.7, "methods_agree_on_the_sign": "yes"}, "the polar phase's last filled and first empty levels, in eV": {"HSE06": [0.07, -0.64]}}, "phases": {"polar orthorhombic (Pca2₁)": {"search": "PET-MAD relaxed 171 starts, of which 170 kept this phase, and r²SCAN+rVV10 refined 17.", "r²SCAN+rVV10": {"a_b_c_A": [5.204, 5.024, 5.059], "volume_per_cation_site_A3": 33.07, "by_element": {"Mg": {"coordination": 5.2, "bond_A": 2.077, "bader_charge_e": 1.77}, "Hf": {"coordination": 6.6, "bond_A": 2.125, "bader_charge_e": 2.73}, "O": {"coordination": 3.4, "bond_A": 2.122, "bader_charge_e": -1.38}}, "mean_anion_shifts_from_fluorite_A": {"tetragonal_along_a": 0.315, "polar_along_c": 0.249, "antipolar_along_c": 0.258}, "rms_shift_from_the_pure_phase_A": 0.14}, "r²SCAN": {"a_b_c_A": [5.22, 5.035, 5.074]}, "PBEsol": {"a_b_c_A": [5.203, 5.023, 5.058]}, "LDA": {"a_b_c_A": [5.156, 4.982, 5.014]}, "gap_eV": {"r²SCAN+rVV10": 4.3, "r²SCAN": 4.36, "PBEsol": 3.84, "LDA": 3.82, "HSE06": 5.44}, "lowest_sites_found": [{"what": "anion vacancy", "bonded_sites": ["Hf", "Hf", "Mg"], "nearest_dopant_A": 2.2, "nearest_vacancy_A": 3.0}, {"what": "anion vacancy", "bonded_sites": ["Hf", "Hf", "Mg"], "nearest_dopant_A": 2.0, "nearest_vacancy_A": 3.0}]}, "monoclinic (P2₁/c)": {"search": "PET-MAD relaxed 171 starts, of which 171 kept this phase, and r²SCAN+rVV10 refined 13.", "r²SCAN+rVV10": {"a_b_c_A": [5.274, 5.104, 5.144], "angles_deg": [90.0, 90.0, 99.3], "volume_per_cation_site_A3": 34.16, "by_element": {"Mg": {"coordination": 5.7, "bond_A": 2.104, "bader_charge_e": 1.77}, "Hf": {"coordination": 6.6, "bond_A": 2.119, "bader_charge_e": 2.72}, "O": {"coordination": 3.4, "bond_A": 2.12, "bader_charge_e": -1.37}}}, "r²SCAN": {"a_b_c_A": [5.291, 5.12, 5.153], "angles_deg": [90.0, 90.0, 99.4]}, "PBEsol": {"a_b_c_A": [5.272, 5.105, 5.147], "angles_deg": [90.0, 90.0, 99.5]}, "LDA": {"a_b_c_A": [5.222, 5.059, 5.108], "angles_deg": [90.0, 90.0, 99.5]}, "gap_eV": {"r²SCAN+rVV10": 4.19, "r²SCAN": 4.24, "PBEsol": 3.72, "LDA": 3.68, "HSE06": 5.33}, "last_filled_and_first_empty_levels'_shifts_from_the_polar_phase_eV": {"HSE06": [-0.02, -0.13]}, "lowest_sites_found": [{"what": "anion vacancy", "bonded_sites": ["Hf", "Hf", "Mg"], "nearest_dopant_A": 2.0, "nearest_vacancy_A": 6.2}, {"what": "anion vacancy", "bonded_sites": ["Hf", "Hf", "Mg"], "nearest_dopant_A": 2.0, "nearest_vacancy_A": 6.2}]}, "antipolar orthorhombic (Pbca)": {"search": "PET-MAD relaxed 171 starts, of which 171 kept this phase, and r²SCAN+rVV10 refined 15.", "r²SCAN+rVV10": {"a_b_c_A": [5.193, 4.995, 5.059], "volume_per_cation_site_A3": 32.81, "by_element": {"Mg": {"coordination": 5.4, "bond_A": 2.103, "bader_charge_e": 1.77}, "Hf": {"coordination": 6.6, "bond_A": 2.124, "bader_charge_e": 2.72}, "O": {"coordination": 3.4, "bond_A": 2.122, "bader_charge_e": -1.37}}}, "r²SCAN": {"a_b_c_A": [5.204, 5.011, 5.074]}, "PBEsol": {"a_b_c_A": [5.193, 4.996, 5.059]}, "LDA": {"a_b_c_A": [5.15, 4.952, 5.014]}, "gap_eV": {"r²SCAN+rVV10": 4.5, "r²SCAN": 4.55, "PBEsol": 4.01, "LDA": 3.98, "HSE06": 5.63}, "last_filled_and_first_empty_levels'_shifts_from_the_polar_phase_eV": {"HSE06": [-0.1, 0.09]}, "lowest_sites_found": [{"what": "anion vacancy", "bonded_sites": ["Hf", "Hf", "Hf", "Mg"], "nearest_dopant_A": 2.2, "nearest_vacancy_A": 2.9}, {"what": "anion vacancy", "bonded_sites": ["Hf", "Hf", "Mg"], "nearest_dopant_A": 2.0, "nearest_vacancy_A": 2.9}]}, "tetragonal (P4₂/nmc)": {"search": "PET-MAD relaxed 171 starts, of which 167 kept this phase, and r²SCAN+rVV10 refined 18.", "r²SCAN+rVV10": {"a_b_c_A": [5.133, 5.061, 5.059], "volume_per_cation_site_A3": 32.85, "by_element": {"Mg": {"coordination": 5.0, "bond_A": 2.05, "bader_charge_e": 1.77}, "Hf": {"coordination": 6.7, "bond_A": 2.132, "bader_charge_e": 2.73}, "O": {"coordination": 3.4, "bond_A": 2.129, "bader_charge_e": -1.38}}, "rms_shift_from_the_pure_phase_A": 0.31, "share_of_Hf_and_Zr_with_eight_bonds_of_those_that_vacancies_allow": 0.53}, "r²SCAN": {"a_b_c_A": [5.154, 5.073, 5.073]}, "PBEsol": {"a_b_c_A": [5.131, 5.06, 5.06]}, "LDA": {"a_b_c_A": [5.076, 5.017, 5.015]}, "gap_eV": {"r²SCAN+rVV10": 4.85, "r²SCAN": 4.87, "PBEsol": 4.29, "LDA": 4.27, "HSE06": 6.04}, "last_filled_and_first_empty_levels'_shifts_from_the_polar_phase_eV": {"HSE06": [-0.11, 0.49]}, "lowest_sites_found": [{"what": "anion vacancy", "bonded_sites": ["Hf", "Hf", "Hf", "Mg"], "nearest_dopant_A": 2.1, "nearest_vacancy_A": 5.7}, {"what": "anion vacancy", "bonded_sites": ["Hf", "Hf", "Hf", "Mg"], "nearest_dopant_A": 2.1, "nearest_vacancy_A": 5.7}]}, "non-polar orthorhombic (Pbcn)": {"search": "PET-MAD relaxed 171 starts, of which 170 kept this phase, and r²SCAN+rVV10 refined 16.", "r²SCAN+rVV10": {"a_b_c_A": [5.581, 4.959, 5.166], "volume_per_cation_site_A3": 35.74, "by_element": {"Mg": {"coordination": 4.9, "bond_A": 2.036, "bader_charge_e": 1.76}, "Hf": {"coordination": 5.7, "bond_A": 2.076, "bader_charge_e": 2.73}, "O": {"coordination": 2.9, "bond_A": 2.076, "bader_charge_e": -1.38}}}, "r²SCAN": {"a_b_c_A": [5.687, 4.926, 5.211]}, "PBEsol": {"a_b_c_A": [5.614, 4.948, 5.174]}, "gap_eV": {"r²SCAN+rVV10": 4.32, "r²SCAN": 4.3, "PBEsol": 3.96, "HSE06": 5.52}, "last_filled_and_first_empty_levels'_shifts_from_the_polar_phase_eV": {"HSE06": [-0.25, -0.17]}, "lowest_sites_found": [{"what": "anion vacancy", "bonded_sites": ["Hf", "Hf", "Mg"], "nearest_dopant_A": 2.0, "nearest_vacancy_A": 7.1}, {"what": "anion vacancy", "bonded_sites": ["Hf", "Hf", "Mg"], "nearest_dopant_A": 2.0, "nearest_vacancy_A": 7.1}]}}, "r²SCAN+rVV10_structure_of_the_polar_phase": {"cell_A": [[10.408, 0.0, 0.0], [0.0, 10.047, 0.0], [0.0, 0.0, 10.119]], "fractional_positions": {"Mg": "0.0212 0.0419 0.9901; 0.2383 0.4926 0.2660", "Hf": "0.0169 0.0087 0.4947; 0.9890 0.2419 0.2456; 0.9845 0.2419 0.7486; 0.0203 0.5122 0.0055; 0.0197 0.5009 0.4987; 0.9753 0.7207 0.2590; 0.9920 0.7350 0.7349; 0.2507 0.0186 0.2553; 0.2293 0.0086 0.7553; 0.2666 0.2444 0.0049; 0.2683 0.2425 0.5046; 0.2341 0.5071 0.7494; 0.2575 0.7454 0.9972; 0.2643 0.7374 0.4901; 0.5195 0.0088 0.9970; 0.5197 0.0086 0.4998; 0.4847 0.2453 0.2508; 0.4839 0.2404 0.7505; 0.5064 0.5106 0.9996; 0.5148 0.5104 0.5002; 0.4756 0.7373 0.2475; 0.4789 0.7432 0.7475; 0.7405 0.0109 0.2427; 0.7378 0.0116 0.7462; 0.7697 0.2418 0.9988; 0.7676 0.2402 0.4968; 0.7286 0.5012 0.2514; 0.7330 0.5084 0.7556; 0.7487 0.7391 0.0131; 0.7627 0.7422 0.5031", "O": "0.1370 0.1233 0.1282; 0.1222 0.1456 0.3752; 0.1329 0.1402 0.6238; 0.1241 0.1618 0.8717; 0.0684 0.4118 0.1756; 0.1846 0.4070 0.4447; 0.0659 0.4116 0.6829; 0.1870 0.4167 0.9352; 0.1048 0.6822 0.1130; 0.1164 0.6366 0.3726; 0.1337 0.6438 0.6199; 0.1146 0.6414 0.8676; 0.1706 0.8999 0.4028; 0.0679 0.9066 0.6676; 0.1520 0.9035 0.9213; 0.3944 0.1020 0.1270; 0.3728 0.1074 0.3793; 0.3854 0.1034 0.6277; 0.3670 0.1037 0.8788; 0.3162 0.3290 0.1852; 0.4374 0.3381 0.4352; 0.3170 0.3374 0.6849; 0.4337 0.3383 0.9308; 0.3761 0.6126 0.1188; 0.3696 0.6050 0.3740; 0.3810 0.6061 0.6229; 0.3633 0.6087 0.8715; 0.3100 0.8479 0.1713; 0.4262 0.8475 0.4201; 0.3145 0.8427 0.6721; 0.4260 0.8469 0.9226; 0.6372 0.1432 0.1230; 0.6221 0.1419 0.3720; 0.6337 0.1462 0.6231; 0.6190 0.1444 0.8738; 0.5628 0.4115 0.1792; 0.6821 0.4091 0.4313; 0.5668 0.4132 0.6858; 0.6844 0.4163 0.9347; 0.6254 0.6407 0.1294; 0.6157 0.6470 0.3762; 0.6334 0.6445 0.6287; 0.6096 0.6470 0.8787; 0.5809 0.8971 0.1675; 0.6841 0.9078 0.4237; 0.5710 0.9078 0.6754; 0.6951 0.9095 0.9253; 0.8885 0.1105 0.1203; 0.8716 0.1017 0.3706; 0.8837 0.1062 0.6200; 0.8690 0.1087 0.8696; 0.8149 0.3357 0.1833; 0.9342 0.3359 0.4269; 0.8147 0.3420 0.6773; 0.9287 0.3533 0.9232; 0.8690 0.5961 0.1293; 0.8638 0.6004 0.3784; 0.8842 0.6024 0.6269; 0.8682 0.6462 0.8816; 0.8477 0.8511 0.1599; 0.9290 0.8380 0.4256; 0.8233 0.8425 0.6804"}}, "notes_on_the_results": {"doubts": ["The cell that is listed as tetragonal is so only on average. It has distorted with the cell's own period, and only 53% of the Hf and Zr that could have eight bonds keep them. An undistorted tetragonal phase would lie higher.", "In LDA, the Pbcn phase relaxed to a structure nearer to the polar phase. It ended 0.11 Å rms from the pure polar phase, with 0 atoms over 0.7 Å from its sites, and 6% of the way to another variant of it."]}, "run_times": ["one phase's search with PET-MAD, and its r²SCAN+rVV10 relaxations in our DFT code, 15 runs (94 atoms): 1,186 to 2,446 s each on 4 vCPUs (AMD EPYC).", "one phase's search with PET-MAD, and its r²SCAN+rVV10 relaxations in our DFT code, 5 runs (94 atoms): 1,496 to 2,725 s each on 8 vCPUs (AMD EPYC).", "tighter r²SCAN+rVV10 relaxations of the phases in our DFT code, 15 runs (94 atoms): 53 to 180 s each on 8 vCPUs (AMD EPYC, Intel Xeon).", "r²SCAN+rVV10 single points in our DFT code, with a search for lower electronic states and Bader charges (94 atoms): 1,610 s on 8 vCPUs (AMD EPYC).", "the phases, bands and saddle relaxed again in r²SCAN, in our DFT code, with steps from PET-MAD (94 atoms): 2,195 s on 8 vCPUs (Intel Xeon).", "tighter r²SCAN relaxations of the phases in our DFT code (94 atoms): 341 s on 8 vCPUs (AMD EPYC).", "r²SCAN single points in our DFT code, with a search for lower electronic states (94 atoms): 440 s on 16 vCPUs (AMD EPYC).", "the phases, bands and saddle relaxed again in PBEsol, in our DFT code, with steps from PET-MAD (94 atoms): 986 s on 8 vCPUs (AMD EPYC).", "tighter PBEsol relaxations of the phases in our DFT code (94 atoms): 583 s on 8 vCPUs (Intel Xeon).", "PBEsol single points in our DFT code, with a search for lower electronic states (94 atoms): 85 s on 16 vCPUs (AMD EPYC).", "the phases, bands and saddle relaxed again in LDA, in our DFT code, with steps from PET-MAD (94 atoms): 1,823 s on 8 vCPUs (AMD EPYC).", "tighter LDA relaxations of the phases in our DFT code (94 atoms): 140 s on 8 vCPUs (AMD EPYC).", "LDA single points in our DFT code, with a search for lower electronic states (94 atoms): 93 s on 16 vCPUs (AMD EPYC).", "HSE06 single points in our DFT code, with a search for lower electronic states (94 atoms): 77 s on one H200.", "r²SCAN+rVV10 single points in our DFT code, with a search for lower electronic states, 2 runs (94 atoms): 204 to 208 s each on 8 vCPUs (AMD EPYC).", "r²SCAN+rVV10 single points in our DFT code, with a search for lower electronic states (94 atoms): 204 s on 16 vCPUs (AMD EPYC).", "HSE06 single points in our DFT code, with a search for lower electronic states (94 atoms): 71 s on one H100."]}